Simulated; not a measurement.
{"title": "Diffusion of B through ordered TiAlN₂, as an interstitial", "series": ["B in conducting nitrides, between the sites", "Light impurities in ordered TiAlN₂, between the sites"], "method": "Plane-wave PAW DFT in VASP 6.6.1, in a neutral periodic cell of the ideal crystal, of fixed size, with no spin–orbit coupling. The supercells have no spin, though PBEsol tested the guest's main structures for a moment. The learned potentials PET-OMat-S 1.0 and PET-MAD-S 1.6 proposed structures and shaped the optimiser's steps, and give none of the values. r²SCAN relaxed them with quicker settings: a coarse 2×2×2 k-mesh, a smearing of 0.2 eV, a cutoff of 400 eV, and softer PAW datasets, some with fewer semicore shells. Those also gave the guest's force constants, by central differences with the host held still. Its final energies are single points at 500 eV, with the recommended or harder datasets, on a 5×5×5 mesh in the coarse mesh's density (Harris's energy), extrapolated from a smearing of 0.1 eV to none. For those each structure was given any symmetry that it had within 0.1 Å, and stretched to those datasets' lattice, which was relaxed at 800 eV. r²SCAN+rVV10, PBEsol and RPBE gave single points at those structures on the coarse mesh, stretched to each one's own lattice (for r²SCAN+rVV10 only to first order, by the pressure), and take r²SCAN's correction for the mesh and its force constants. Each relaxed its own gases and elements.", "search": "Between them the potentials found 31 forms and tried 167 paths. r²SCAN's runs on those that could matter numbered 45 for single points, 1 for relaxations and 11 for searches for saddles. Each new saddle that converged was followed down to its ends. Twenty random cases were searched again, harder and from another seed but with the same potentials. They gave no path that was over 0.02 eV (1%) lower. The guest may push out a host atom that stays near, but the crystal has no other defect. In a real film, grain boundaries are often much faster than the lattice.", "definitions": "A migration barrier is the highest saddle of the lowest path found on which the guest can travel without end in those directions, over its lowest form. Directions are on the conventional cell's three axes. The diffusivity is a lone interstitial's, from harmonic transition-state theory for each hop found, summed over the crystal's network of them. It counts only the guest's own vibrations, and leaves out the host's, tunnelling, recrossing, expansion, melting and changes of phase. The theory fails where a barrier is under a few kT, and an error of 0.1 eV is 0.75 decades at 400 °C. The activation energy and D₀ are those of the tangent to ln D against 1/kT. The permeability is the interstitials' steady flux times a film's thickness, with 1 bar of each named gas on one side and no guest on the other. It assumes a dilute solution, surfaces in equilibrium with the gases, and that no compound of the guest forms, so under a reactive gas it's only a coefficient, to be scaled down to the guest's real activity. A relaxation volume is the defect's swelling of the crystal at a fixed shape: the rise in the cell's pressure times its volume, over the bulk modulus for an even scaling of the perfect crystal. A free crystal's can differ much where the crystal is anisotropic or its atoms shift under pressure, and a small one even in sign. The strain energy is roughly what the even swelling would release, and hasn't been taken off.", "known_errors": "The main method was set against measurements of B, C, N or O in compounds: 1 of its activation energies was off by 8% (0.17 eV too high). That had too few cases for a verdict. Any other quantity here is unchecked. In tests, a still finer mesh moved barriers by up to 0.04 eV (3%) in eight cases, harder datasets at 600 eV by up to 0.01 eV (1%) in six, and a self-consistent density by as much in five. The fine mesh's own correction can be 0.2 eV (about 10%), so the path that the coarse one chose may not be quite the lowest. The cell's size wasn't tested. Relaxation volumes come from the coarse mesh, and were up to 12% off for five interstitials, and probably about 20% for copper's vacancy, though one doubtful test gave 50%. A hop that seemed to lie well under the highest had only one single point, which can miss its top.", "host": {"name": "ordered TiAlN₂", "structure": "rock salt with its two metals in the γ-LiFeO₂ order, as a model of the random alloy", "space_group": "I4_1/amd (141)", "r²SCAN lattice constants, Å": [4.155, 4.155, 8.318], "r²SCAN bulk modulus, under a uniform stretch with no relaxation, GPa": 278, "supercell": "128 sites, about 12 Å or more from their images", "formation energy, eV per atom": {"r²SCAN": -1.56, "r²SCAN+rVV10": -1.63, "PBEsol": -1.52, "RPBE": -1.14}, "r²SCAN mean Bader charges, e": {"Ti": 1.82, "Al": 2.46, "N": -2.14}}, "traps": "In r²SCAN, the Al vacancy binds this guest by 4.10 eV. That vacancy isn't a plain one: when alone a host atom takes another element's site, and with the guest a host atom takes another element's site. In r²SCAN, the N vacancy binds this guest by 6.20 eV. In r²SCAN, the Ti vacancy binds this guest by 4.02 eV. That vacancy isn't a plain one: when alone a host atom takes another element's site, and with the guest a host atom takes another element's site. With vacancies in equilibrium, r²SCAN has at most about 10^-24 of the guests as interstitials at 400 °C. So a measured diffusivity would be that much lower, unless the guest moves faster with vacancies, which wasn't calculated. Such traps lower the effective diffusivity, but not the steady permeation by interstitials.", "values": {"migration barrier within the (0 0 1) plane, eV": {"static": {"r²SCAN": 0.68, "r²SCAN+rVV10": 0.69, "PBEsol": 1.08, "RPBE": 0.84}, "with zero-point energies": {"r²SCAN": 0.63, "r²SCAN+rVV10": 0.64, "PBEsol": 1.04, "RPBE": 0.79}}, "migration barrier in all three dimensions, eV": {"static": {"r²SCAN": 0.94, "r²SCAN+rVV10": 0.94, "PBEsol": 1.08, "RPBE": 0.96}, "with zero-point energies": {"r²SCAN": 0.87, "r²SCAN+rVV10": 0.88, "PBEsol": 1.04, "RPBE": 0.92}}, "agreement": "r²SCAN, r²SCAN+rVV10, PBEsol and RPBE put the lowest static barrier from 0.68 to 1.08 eV, a spread of 59% of r²SCAN's value. Only r²SCAN is at its own minimum and saddle, which may explain part of that.", "directions": "At its barrier, travel within the (0 0 1) plane is by separate channels or layers that run different ways, and one guest keeps to one of them. They meet 0.96 eV over the lowest form, in r²SCAN with the quicker settings.", "diffusivity in the fastest direction": {"direction, in r²SCAN at 400 °C": "within the (0 0 1) plane", "log₁₀ D, with D in m²/s": {"100 °C": {"r²SCAN": -16.0, "r²SCAN+rVV10": -16.2, "PBEsol": -20.8, "RPBE": -18.0}, "400 °C": {"r²SCAN": -12.1, "r²SCAN+rVV10": -12.2, "PBEsol": -14.3, "RPBE": -13.0}, "800 °C": {"r²SCAN": -10.1, "r²SCAN+rVV10": -10.2, "PBEsol": -11.3, "RPBE": -10.4}}, "activation energy at 400 °C, eV": {"r²SCAN": 0.67, "r²SCAN+rVV10": 0.68, "PBEsol": 1.09, "RPBE": 0.85}, "log₁₀ D₀ at 400 °C, with D₀ in m²/s": {"r²SCAN": -7.1, "r²SCAN+rVV10": -7.1, "PBEsol": -6.2, "RPBE": -6.6}}, "diffusivity in the slowest direction": {"direction, in r²SCAN at 400 °C": "along [0 0 1]", "log₁₀ D, with D in m²/s": {"100 °C": {"r²SCAN": -18.2, "r²SCAN+rVV10": -18.3, "PBEsol": -21.4, "RPBE": -18.8}, "400 °C": {"r²SCAN": -12.7, "r²SCAN+rVV10": -12.7, "PBEsol": -14.9, "RPBE": -13.0}, "800 °C": {"r²SCAN": -10.2, "r²SCAN+rVV10": -10.2, "PBEsol": -11.8, "RPBE": -10.6}}, "activation energy at 400 °C, eV": {"r²SCAN": 0.92, "r²SCAN+rVV10": 0.92, "PBEsol": 1.09, "RPBE": 0.96}, "log₁₀ D₀ at 400 °C, with D₀ in m²/s": {"r²SCAN": -5.9, "r²SCAN+rVV10": -5.9, "PBEsol": -6.7, "RPBE": -5.9}}, "log₁₀ of the permeability in the fastest direction, in atoms m⁻¹ s⁻¹": {"under B₂H₆ and H₂": {"100 °C": {"r²SCAN": -59.9, "r²SCAN+rVV10": -59.4, "PBEsol": -54.8, "RPBE": -52.2}, "400 °C": {"r²SCAN": -21.2, "r²SCAN+rVV10": -20.9, "PBEsol": -18.0, "RPBE": -16.7}, "800 °C": {"r²SCAN": -3.0, "r²SCAN+rVV10": -2.8, "PBEsol": -0.8, "RPBE": 0.1}}}}, "the lowest form, in r²SCAN": {"form": "The guest lies 1.31 Å from the nearest site, which is one of Al.", "guest's nearest atoms' distances, Å": {"N": [1.53, 1.53, 1.54], "Al": [1.92]}, "guest's Bader charge, e": 1.4, "guest's Bader volume, Å³": 3.1, "quanta of the guest's vibrations, meV": [98, 100, 107], "relaxation volume, Å³": 10.2, "strain energy of the fixed cell, eV": 0.08, "atoms around the guest (x y z from it, Å)": "N 0.74 -0.72 -1.12; N 0.72 1.23 0.56; N -1.06 -0.75 0.82; Al 1.13 -1.16 1.03; Ti -1.40 1.41 0.71; Ti -1.38 -0.71 -1.43; Al 0.85 1.47 -1.44; N -1.37 1.38 -1.51; N 0.84 -0.78 2.80; N 0.82 -2.94 0.65; N 2.94 -0.80 0.86; Al -1.26 -0.75 2.82; Ti 0.80 1.33 2.80; Ti -1.31 -2.87 0.75; Ti 2.88 1.33 0.74; Al 0.76 -2.88 -1.34; Ti 2.88 -0.76 -1.36; N -1.29 -2.82 -1.44; N -1.29 1.32 2.90; N 2.86 1.33 -1.46"}, "the highest saddle for travel within the (0 0 1) plane, in r²SCAN": {"on a hop in which": "the guest moves 0.98 Å", "form": "The guest lies 0.93 Å from the nearest site, which is one of N.", "guest's nearest atoms' distances, Å": {"N": [1.36]}, "guest's Bader charge, e": 0.11, "guest's Bader volume, Å³": 7.1, "quanta of the guest's vibrations across the path, meV": [60, 150], "relaxation volume, Å³": 12.9, "strain energy of the fixed cell, eV": 0.12, "atoms around the guest (x y z from it, Å)": "N 0.18 -1.34 0.14; Al 0.45 1.65 0.70; N 0.21 1.16 -1.59; Ti -1.90 -0.86 0.39; Al 0.20 -1.08 -1.86; Ti 2.18 -0.82 0.39; Ti 0.18 -0.80 2.31; N -2.08 1.32 0.55; Ti -1.82 1.14 -1.56; N 2.37 1.34 0.55; N -1.90 -0.93 -1.82; N 0.20 1.31 2.52; N 2.24 -0.90 -1.81; Ti 2.24 1.20 -1.67; Al 0.17 -3.14 0.38; N -1.90 -0.84 2.56; Al -1.92 1.24 2.48; N 0.19 3.41 0.31; N 0.18 -3.06 -1.68"}, "the highest saddle for travel in all three dimensions, in r²SCAN": {"on a hop in which": "the guest moves 1.1 Å", "form": "The guest lies 1.19 Å from the nearest site, which is one of N.", "guest's nearest atoms' distances, Å": {"N": [1.47, 1.75], "Al": [1.85]}, "guest's Bader charge, e": 0.16, "guest's Bader volume, Å³": 6.7, "quanta of the guest's vibrations across the path, meV": [53, 125], "relaxation volume, Å³": 12.1, "strain energy of the fixed cell, eV": 0.11, "atoms around the guest (x y z from it, Å)": "N 0.15 -1.28 -0.70; N 0.15 1.07 1.38; Al 0.39 1.57 -0.90; Ti 0.13 -1.10 1.63; Ti -1.91 -0.90 -0.58; Ti 2.18 -0.92 -0.59; N -2.10 1.20 -0.52; N 2.32 1.22 -0.53; Al -1.95 1.12 1.45; N -1.97 -0.99 1.62; Al 0.15 -0.97 -2.70; Al 2.24 1.13 1.47; N 2.23 -0.97 1.60; N 0.16 1.17 -2.68; Al 0.13 -3.15 -0.58; N 0.15 3.34 -0.74; N 0.14 -3.11 1.43; N -1.91 -0.94 -2.76; Ti -1.95 1.15 -2.66"}, "path": {"about": "These hops can be repeated without end, with any steps between forms that differ by under 0.35 Å, which are taken to have no barrier and aren't listed. Energies here are r²SCAN's with the quicker settings, which can be 0.1 eV or more off, over form A, which is the lowest. A form with no energy wasn't fully relaxed in DFT, and its shape may be a learned potential's.", "forms": {"A": {"energy, eV": 0.0, "form": "The guest lies 1.31 Å from the nearest site, which is one of Al.", "guest's nearest atoms' distances, Å": {"N": [1.53, 1.53, 1.54], "Al": [1.92]}}, "B": {"energy, eV": null, "form": "The guest lies 1.25 Å from the nearest site, which is one of Al.", "guest's nearest atoms' distances, Å": {"N": [1.49, 1.49], "Al": [1.87]}}, "C": {"energy, eV": null, "form": "The guest is on a site of N, 0.58 Å from its centre. Site with no atom of its own within 0.7 Å: N (0.6 Å from the guest). An atom of N (1.3 Å from the guest) lies off the sites, or shares one.", "guest's nearest atoms' distances, Å": {"N": [1.28]}}, "D": {"energy, eV": null, "form": "The guest is on a site of N, 0.58 Å from its centre. Site with no atom of its own within 0.7 Å: N (0.6 Å from the guest). An atom of N (1.3 Å from the guest) lies off the sites, or shares one.", "guest's nearest atoms' distances, Å": {"N": [1.34]}}}, "hops": [{"from": "A", "to": "B", "in which": "the guest moves 0.6 Å", "top, eV": 0.66}, {"from": "B", "to": "C", "in which": "the guest moves 0.98 Å", "top, eV": 0.72}, {"from": "D", "to": "D", "in which": "an atom of N moves 1.08 Å", "top, eV": 0.58}, {"from": "C", "to": "B", "in which": "the guest moves 0.98 Å", "top, eV": 0.72}, {"from": "B", "to": "A", "in which": "the guest moves 0.6 Å", "top, eV": 0.66}, {"from": "A", "to": "A", "in which": "the guest moves 0.84 Å", "top, eV": 0.6}]}, "run_times": ["a perfect crystal, relaxed in r²SCAN in VASP, 5 runs (1 to 12 atoms): 50 to 2,509 s each on 32 vCPUs (AMD EPYC, Intel Xeon).", "a perfect crystal, relaxed in PBEsol in VASP, 4 runs (1 to 12 atoms): 27 to 818 s each on 32 vCPUs (AMD EPYC, Intel Xeon).", "a perfect crystal, relaxed in RPBE in VASP, 4 runs (1 to 12 atoms): 27 to 925 s each on 32 vCPUs (AMD EPYC).", "a perfect crystal, relaxed in r²SCAN+rVV10 in VASP, 4 runs (1 to 12 atoms): 52 to 1,733 s each on 32 vCPUs (AMD EPYC, Intel Xeon).", "a reference gas, relaxed in r²SCAN in VASP, with its vibrations, 3 runs (2 to 8 atoms): 197 to 926 s each on 16 vCPUs (AMD EPYC).", "a reference gas, relaxed in PBEsol in VASP, with its vibrations, 3 runs (2 to 8 atoms): 131 to 347 s each on 16 vCPUs (AMD EPYC).", "a reference gas, relaxed in RPBE in VASP, with its vibrations, 3 runs (2 to 8 atoms): 90 to 338 s each on 16 vCPUs (AMD EPYC).", "a reference gas, relaxed in r²SCAN+rVV10 in VASP, with its vibrations, 3 runs (2 to 8 atoms): 550 to 2,376 s each on 16 vCPUs (AMD EPYC).", "single points in r²SCAN and r²SCAN+rVV10 in VASP, with Bader charges by critic2, and r²SCAN's levels on the fine mesh, 8 runs (128 to 129 atoms): 3,148 to 7,724 s each on 32 vCPUs (AMD EPYC, Intel Xeon).", "a PBEsol single point in VASP, on the coarse mesh, 8 runs (128 to 129 atoms): 590 to 1,342 s each on 16 vCPUs (AMD EPYC, Intel Xeon).", "a RPBE single point in VASP, on the coarse mesh, 8 runs (128 to 129 atoms): 744 to 1,481 s each on 16 vCPUs (AMD EPYC, Intel Xeon).", "a search for forms and paths with the learned potential PET-OMat-S 1.0, which only proposes structures (129 atoms): 1,291 s on 8 vCPUs (Intel Xeon).", "a search for forms and paths with the learned potential PET-MAD-S 1.6, which only proposes structures (129 atoms): 2,530 s on 8 vCPUs (AMD EPYC).", "the choice of the next runs, with any further paths from the learned potential PET-OMat-S 1.0, 7 runs: 2 to 3 s each on 4 vCPUs (AMD EPYC, Intel Xeon).", "a r²SCAN single point in VASP, to screen a proposed structure, 45 runs (129 atoms): 445 to 1,194 s each on 16 vCPUs (AMD EPYC, Intel Xeon).", "a r²SCAN relaxation in VASP, with the guest's force constants (129 atoms): 1,665 s on 32 vCPUs (AMD EPYC).", "a r²SCAN search for a saddle in VASP, with the guest's force constants and a descent to its ends, 9 runs (129 atoms): 2,012 to 6,493 s each on 32 vCPUs (AMD EPYC, Intel Xeon).", "a r²SCAN search for a saddle in VASP, from an elastic band, with the guest's force constants and a descent to its ends, 2 runs (129 atoms): 4,690 to 12,566 s each on 32 vCPUs (Intel Xeon).", "PBEsol single points in VASP, with and without spin, 2 runs (129 atoms): 1,507 to 2,578 s each on 16 vCPUs (AMD EPYC)."]}